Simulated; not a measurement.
{"subject": "InN with Si on 6.25% of the In sites (2.0×10²¹ cm⁻³)", "series": ["Dopants on 6.25% of the In sites of InN (2.0×10²¹ cm⁻³)", "Si on In in InN"], "host": {"name": "InN", "space_group": "P6_3mc", "conventional_vectors_ang": {"a": [1.774, 3.072, 0.0], "b": [1.774, -3.072, 0.0], "c": [0.0, 0.0, -5.722]}, "about": "Its lattice was relaxed beforehand in our DFT code, with r²SCAN.", "conduction_edge_at": "Γ", "valence_edge_at": "Γ"}, "cell": {"about": "One neutral dopant in a periodic cell with the undoped lattice, so the dopants form an ordered array, all of them substitutional, with no pairs, clusters or compensating defects. It doesn't show whether so much can be dissolved, or how much of it would be active in a real sample. In particular, one neutral dopant can't form a negative DX centre by taking another's electron.", "formula": "In15N16Si", "nearest_dopants_apart_ang": 7.1, "vectors_ang": [[3.547, -6.144, 0.0], [-3.547, -6.144, 0.0], [0.0, 0.0, -11.444]]}, "structure": {"method": "r²SCAN in VASP 6.6.1 (our patched build), on a k-mesh of 4×4×4, shifted off Γ, with our own optimiser. PBEsol first relaxed 6 starts with no symmetry in a cell of 72 atoms: the dopant on its site, with its neighbours moved out or in, with a bond broken in either of two ways, and shaken. r²SCAN then relaxed the lowest few there, each with the symmetry that it nearly had, and the best once more with no symmetry and a bond stretched. The lowest, and up to three others that might be lower at this concentration, were then relaxed in this cell. A form with less symmetry is taken only if it's lower by about 0.03 eV. In r²SCAN, a dopant whose valence differs from the replaced atom's began with a moment, and unless one is given lost it, or was lower without it. A hybrid's own relaxation, which wasn't run, might trap a carrier that this leaves free.", "site": "In site, beside 4 N", "point_group": "3m", "keeps_the_site's_symmetry": true, "dopant's_move_ang": 0.03, "bonds_ang": ["N 1.802", "N 1.833", "N 1.833", "N 1.833"], "the_replaced_atom's_bonds_ang": ["N 2.161", "N 2.161", "N 2.161", "N 2.171"], "atoms_near_the_dopant_ang": ["Si 0.000 0.000 0.000", "N 0.000 0.000 1.802", "N 0.000 1.735 -0.592", "N -1.503 -0.868 -0.592", "N 1.503 -0.868 -0.592", "In 0.000 2.030 2.763", "In -1.758 -1.015 2.763", "In 1.758 -1.015 2.763", "In 0.000 2.004 -2.828", "In -1.736 -1.002 -2.828", "In 1.736 -1.002 -2.828"]}, "lattice_strain": {"method": "r²SCAN in VASP 6.6.1 (our patched build): the doped cell's stress, less the undoped cell's and corrected for the plane waves' cutoff and the forces left on its atoms, over the host's stiffness. This is the strain that would free the cell, to first order, averaged over the dopant's orientations. It includes the free carriers' own effect. The bands below are at the undoped lattice, and the gap's further change is the undoped host's under this strain, in r²SCAN.", "known_error": "Against measured lattices, for 17 dopants in Si, Ge, diamond, GaAs, GaSb and two oxides, the median error in the strain over the dopants' density was 0.25 Å³, or 9%, with every sign right, which passed our check. In those oxides, Nb's in SrTiO₃ was 1% too large, and Sn's in In₂O₃ 37% too small. It has no layered host.", "mean_linear_strain_percent": -0.853, "by_axis_percent": {"across c": -0.893, "along c": -0.773}, "linear_strain_over_the_dopants'_density_ang3": -4.26}, "bands": {"method": "Each method is a self-consistent run in VASP 6.6.1 (our patched build) on the structure above, with a Gaussian smearing of 0.08 eV and no spin–orbit coupling. Our own script unfolds its orbitals by projecting them on the host's Bloch states. A doped cell's band edge is where most of the weight of the host's edge state has gone, so the dopant's own states may lie in the gap beyond it. Where the dopant splits degenerate states, an edge or valley is the mean of those that fold onto one k-point of the cell. Changes are from the same cell with no dopant, and an edge's own shift is against the mean potential at the cores of the host's atoms beyond the dopant's neighbours. A share on an atom is that of the weight within all the atoms' spheres. Carriers count as free where over half of their orbital (or 35%, if that gives a whole number of them) lies on the host's few states nearest the edge, or nearly all on its nearest dozen, and the edge itself holds some. Two filled orbitals that share one such state evenly count as one. The plane waves reach 430 eV, with the PAW files In_d_GW, N_GW and Si_GW. The undoped host's Fermi surface for that many carriers comes from fine k-meshes of its primitive cell, in the same method, at 0 K, and gives the rigid bands' values. The unfolded band's shift and slope at one pair of k-points then give the values with the dopant, and those with the same carriers in a uniform background in its place. Those points lie away from the array's Bragg planes, on HSE06's surface for the nearest of 0.5, 1, 2 or 3 carriers in the cell. An ordered array also slows an orbital just by mixing in the host's states that it folds nearby, as a random alloy wouldn't. So the slope is divided by that which the same mixture of up to 14 of the nearest would have in the rigid bands. The Fermi level and the edges keep the array's repulsion between those states, except among nearly level ones, whose mean is taken. The optical mass is ne²/ε₀ωp², with ωp unscreened, so a measured plasma edge lies lower by about √ε∞. It has no enhancement by phonons. None of these functionals has the carriers' dynamical screening, which narrows a real doped crystal's gap, and only the hybrid has part of their exchange. The absorption edge is the lowest vertical transition that the carriers don't block, whether or not it's allowed, with no excitons or band tails. The band that holds no carriers is taken to shift as its edge does. The array folds host states near the conduction edge onto each other, and the dopant's self-consistent potential mixes them. The scattering potential is the root-mean-square matrix element between those that first become nearly level, about 1.44 eV from the edge and 0.55 Å⁻¹ apart, times the cell's volume. Where a second band is nearly level at the same wavevector, the mean includes the element with it too, which may be zero by symmetry. In the Born approximation the rate of scattering between them goes as its square. It isn't a mobility, and says nothing of scattering between other states. It's left out where the dopant mixes them strongly with further levels.", "known_error": "The masses missed our check against measured plasma energies: for 10 pairs of host and dopant, HSE06's median error was 32%, and the meta-GGAs' 19 to 34%. In HSE06, Mo in In₂O₃ got no mass, and counts as a miss. P in Ge was within 1%, Sn in In₂O₃ about 10% too light, C in GaAs 45% too heavy, and Nb in SrTiO₃ 65% too light. Two labs' masses for Al in ZnO themselves differ by a factor of 1.8. The rise of the absorption edge, or of the Fermi level over the valence edge, missed our check: for 10 donors in oxides and GaN, HSE06's was always above the measured one, by a median of 0.24 eV, or 82%, and the meta-GGAs' by 0.23 to 0.29 eV. It had the right order in 39 of the 41 pairs of one lab's samples that differ by over 0.05 eV. The gap's narrowing by carriers missed our check: for Si in β-Ga₂O₃ and Zn in GaAs, HSE06 gave only about 12% of that inferred from measurements, and the meta-GGAs about 5%. In our tests on F in ZnO and Al in Si, a cutoff of 620 eV with finer grids moved the meta-GGAs' change of gap, Fermi level and mass by at most 1%. For Al in 54 atoms of Si, a finer k-mesh moved HSE06's by 3%, 1% and under 1%. The array's shape matters. For 147 dopants in two shapes of cell, scaled to one concentration, r²SCAN's change of gap differed by a median of 0.012 eV (28% of it), and for one in ten by over 0.04 eV, or more than its own size. Between two shapes of cell, for 120 donors and acceptors in r²SCAN, the dopant's effect on the Fermi level differed by a median of 0.006 eV (2% of its depth), and for one in ten by over 0.04 eV (9%). Its effect on the mass differed by under 4% of the mass for nine in ten.", "HSE06, a screened hybrid": {"k_mesh": "3×3×3, through Γ", "spin": "It was run without spin.", "outcome": "Each dopant gives 1 free electron to the host's conduction band, or 2.0×10²¹ cm⁻³.", "undoped_gap_eV": 0.668, "gap_change_eV": -0.228, "conduction_edge": {"shift_eV": -0.276, "weight_kept_percent": 94, "on_the_dopant_percent": 3.1}, "valence_edge": {"shift_eV": -0.048, "weight_kept_percent": 78, "on_the_dopant_percent": 0.2, "split_between": [{"shift_eV": -0.634, "weight_percent": 8}, {"shift_eV": -0.048, "weight_percent": 78}]}, "free_electrons": {"with_the_dopant": {"fermi_level_above_the_conduction_edge_eV": 2.057, "fermi_level_above_the_valence_edge_eV": 2.498, "absorption_edge's_rise_eV": 2.113, "optical_mass_in_electron_masses": 0.552, "unscreened_plasma_energy_eV": 2.24}, "undoped_in_a_uniform_background": {"gap_change_eV": -0.182, "fermi_level_above_the_conduction_edge_eV": 2.175, "absorption_edge's_rise_eV": 2.277, "optical_mass_in_electron_masses": 0.513, "unscreened_plasma_energy_eV": 2.32}, "undoped_with_rigid_bands": {"fermi_level_above_the_conduction_edge_eV": 2.099, "absorption_edge's_rise_eV": 2.382, "optical_mass_in_electron_masses": 0.522, "optical_mass_by_axis": {"across c": 0.536, "along c": 0.496}, "unscreened_plasma_energy_eV": 2.3, "states_at_the_fermi_level_per_eV_cm3": 2.7e+21}}, "band_at_the_fermi_surface": {"slope_over_the_undoped_band's": 0.95, "with_only_the_seven_nearest_put_down_to_the_array": 0.94, "with_the_array's_own_slowing": 0.91, "weight_kept_percent": 82, "on_the_dopant_percent": 2.7, "mostly_in_its_shell": "s", "on_the_replaced_atom_when_undoped_percent": 2.5}, "scattering_potential_for_electrons_eV_ang3": 35.0}, "r²SCAN, a meta-GGA": {"k_mesh": "6×6×6, shifted off Γ", "spin": "It was run without spin.", "outcome": "Each dopant gives 1 free electron to the host's conduction band, or 2.0×10²¹ cm⁻³.", "undoped_gap_eV": 0.069, "conduction_edge": {"note": "It isn't well defined, since this method nearly closes the host's gap, so that it mixes with a valence state of the same symmetry."}, "valence_edge": {"shift_eV": -0.037, "weight_kept_percent": 77, "on_the_dopant_percent": 0.2, "split_between": [{"shift_eV": -0.592, "weight_percent": 8}, {"shift_eV": -0.037, "weight_percent": 77}]}, "free_electrons": {"with_the_dopant": {"fermi_level_above_the_valence_edge_eV": 1.941, "absorption_edge's_rise_eV": 2.138, "optical_mass_in_electron_masses": 0.622, "unscreened_plasma_energy_eV": 2.11}, "undoped_in_a_uniform_background": {"fermi_level_above_the_conduction_edge_eV": 2.067, "absorption_edge's_rise_eV": 2.298, "optical_mass_in_electron_masses": 0.577, "unscreened_plasma_energy_eV": 2.19}, "undoped_with_rigid_bands": {"fermi_level_above_the_conduction_edge_eV": 2.065, "absorption_edge's_rise_eV": 2.33, "optical_mass_in_electron_masses": 0.575, "optical_mass_by_axis": {"across c": 0.59, "along c": 0.549}, "unscreened_plasma_energy_eV": 2.19, "states_at_the_fermi_level_per_eV_cm3": 3e+21}, "rigid_bands'_change_with_spin_orbit_coupling": {"fermi_level's_depth_eV": -0.002, "optical_mass_percent": 0}}, "band_at_the_fermi_surface": {"slope_over_the_undoped_band's": 0.92, "with_only_the_seven_nearest_put_down_to_the_array": 0.92, "with_the_array's_own_slowing": 0.89, "weight_kept_percent": 82, "on_the_dopant_percent": 2.5, "mostly_in_its_shell": "s", "on_the_replaced_atom_when_undoped_percent": 2.5}}, "TASK, a meta-GGA made for band gaps": {"k_mesh": "6×6×6, shifted off Γ", "spin": "It was run without spin.", "outcome": "Each dopant gives 1 free electron to the host's conduction band, or 2.0×10²¹ cm⁻³.", "undoped_gap_eV": 0.585, "gap_change_eV": -0.151, "conduction_edge": {"shift_eV": -0.19, "weight_kept_percent": 95, "on_the_dopant_percent": 3.1}, "valence_edge": {"shift_eV": -0.039, "weight_kept_percent": 77, "on_the_dopant_percent": 0.2, "split_between": [{"shift_eV": -0.622, "weight_percent": 8}, {"shift_eV": -0.039, "weight_percent": 77}]}, "free_electrons": {"with_the_dopant": {"fermi_level_above_the_conduction_edge_eV": 1.965, "fermi_level_above_the_valence_edge_eV": 2.399, "absorption_edge's_rise_eV": 2.085, "optical_mass_in_electron_masses": 0.57, "unscreened_plasma_energy_eV": 2.2}, "undoped_in_a_uniform_background": {"gap_change_eV": -0.103, "fermi_level_above_the_conduction_edge_eV": 2.095, "absorption_edge's_rise_eV": 2.263, "optical_mass_in_electron_masses": 0.525, "unscreened_plasma_energy_eV": 2.29}, "undoped_with_rigid_bands": {"fermi_level_above_the_conduction_edge_eV": 2.061, "absorption_edge's_rise_eV": 2.332, "optical_mass_in_electron_masses": 0.524, "optical_mass_by_axis": {"across c": 0.539, "along c": 0.498}, "unscreened_plasma_energy_eV": 2.3, "states_at_the_fermi_level_per_eV_cm3": 2.7e+21}}, "band_at_the_fermi_surface": {"slope_over_the_undoped_band's": 0.92, "with_only_the_seven_nearest_put_down_to_the_array": 0.91, "with_the_array's_own_slowing": 0.88, "weight_kept_percent": 81, "on_the_dopant_percent": 2.7, "mostly_in_its_shell": "s", "on_the_replaced_atom_when_undoped_percent": 2.4}, "scattering_potential_for_electrons_eV_ang3": 36.0}, "LAK, a meta-GGA made for gaps and bonding": {"k_mesh": "6×6×6, shifted off Γ", "spin": "It was run without spin.", "outcome": "Each dopant gives 1 free electron to the host's conduction band, or 2.0×10²¹ cm⁻³.", "undoped_gap_eV": 0.349, "gap_change_eV": -0.129, "conduction_edge": {"shift_eV": -0.157, "weight_kept_percent": 95, "on_the_dopant_percent": 3.0}, "valence_edge": {"shift_eV": -0.029, "weight_kept_percent": 77, "on_the_dopant_percent": 0.2, "split_between": [{"shift_eV": -0.572, "weight_percent": 8}, {"shift_eV": -0.029, "weight_percent": 77}]}, "free_electrons": {"with_the_dopant": {"fermi_level_above_the_conduction_edge_eV": 1.922, "fermi_level_above_the_valence_edge_eV": 2.142, "absorption_edge's_rise_eV": 2.053, "optical_mass_in_electron_masses": 0.606, "unscreened_plasma_energy_eV": 2.14}, "undoped_in_a_uniform_background": {"gap_change_eV": -0.041, "fermi_level_above_the_conduction_edge_eV": 2.031, "absorption_edge's_rise_eV": 2.249, "optical_mass_in_electron_masses": 0.556, "unscreened_plasma_energy_eV": 2.23}, "undoped_with_rigid_bands": {"fermi_level_above_the_conduction_edge_eV": 2.016, "absorption_edge's_rise_eV": 2.275, "optical_mass_in_electron_masses": 0.556, "optical_mass_by_axis": {"across c": 0.568, "along c": 0.532}, "unscreened_plasma_energy_eV": 2.23, "states_at_the_fermi_level_per_eV_cm3": 2.9e+21}}, "band_at_the_fermi_surface": {"slope_over_the_undoped_band's": 0.92, "with_only_the_seven_nearest_put_down_to_the_array": 0.91, "with_the_array's_own_slowing": 0.88, "weight_kept_percent": 80, "on_the_dopant_percent": 2.7, "mostly_in_its_shell": "s", "on_the_replaced_atom_when_undoped_percent": 2.6}, "scattering_potential_for_electrons_eV_ang3": 34.0}, "agreement": "The methods agree on the number of free carriers. At the undoped lattice the gap narrows in HSE06, TASK and LAK. Against the rigid bands', the optical mass changes by no more than 8% in HSE06, and rises in r²SCAN, TASK and LAK. That difference may be due to the correction for the array, rather than to the functionals."}, "run_times": ["PBEsol relaxation of a doped cell in VASP, 6 runs (72 atoms): 239 to 703 s each on 8 vCPUs (AMD EPYC, Intel Xeon).", "r²SCAN relaxation of a doped cell in VASP, 2 runs (72 atoms): 1,810 to 5,051 s each on 32 vCPUs (AMD EPYC).", "r²SCAN relaxation of a doped cell in VASP (32 atoms): 772 s on 16 vCPUs (Intel Xeon).", "r²SCAN bands of the doped cell in VASP (32 atoms): 499 s on 16 vCPUs (AMD EPYC).", "r²SCAN stress of the doped cell in VASP (32 atoms): 1,209 s on 16 vCPUs (AMD EPYC).", "r²SCAN stress of the undoped cell in VASP (32 atoms): 768 s on 16 vCPUs (AMD EPYC).", "r²SCAN bands of the undoped cell in VASP (32 atoms): 674 s on 16 vCPUs (AMD EPYC).", "r²SCAN bands of the undoped cell with carriers in a uniform background in VASP (32 atoms): 602 s on 16 vCPUs (AMD EPYC).", "TASK bands of the doped cell in VASP (32 atoms): 936 s on 16 vCPUs (Intel Xeon).", "TASK bands of the undoped cell in VASP (32 atoms): 733 s on 16 vCPUs (Intel Xeon).", "TASK bands of the undoped cell with carriers in a uniform background in VASP (32 atoms): 827 s on 16 vCPUs (Intel Xeon).", "LAK bands of the doped cell in VASP (32 atoms): 1,552 s on 16 vCPUs (AMD EPYC).", "LAK bands of the undoped cell in VASP (32 atoms): 592 s on 16 vCPUs (AMD EPYC).", "LAK bands of the undoped cell with carriers in a uniform background in VASP (32 atoms): 503 s on 16 vCPUs (AMD EPYC).", "HSE06 bands of the doped cell in VASP (32 atoms): 5,900 s on 32 vCPUs (AMD EPYC).", "HSE06 bands of the undoped cell in VASP (32 atoms): 4,806 s on 32 vCPUs (AMD EPYC).", "HSE06 bands of the undoped cell with carriers in a uniform background in VASP (32 atoms): 5,052 s on 32 vCPUs (AMD EPYC)."]}